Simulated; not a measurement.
{"formula": "Ba8As3PCl4", "space_group": "R-3m", "property": "orbital make-up of the electronic states", "method": {"name": "r²SCAN+rVV10, with Löwdin's projections of the states", "program": "our DFT code", "known_error": "In our tests on 61 crystals, our DFT code and VASP agreed within 0.05 eV on a centre and 1 point on a share nine times in ten, but another choice of orbitals often changes a share by 10 to 60% of itself, and typically moves a centre by 0.1 eV, or by 0.3 for an early metal's d and 0.7 for a metal's p."}, "notes": ["Our DFT code projects the states on free atoms' orbitals, made orthogonal by Löwdin's method, and our own script averages over energy, so counts and shares are approximate.", "A shell's centre is the mean energy of the middle 80% of its filled states, over all its element's atoms, and its marks are the means around their 10% and 90% points. Its count includes its share of the bonds, so a formally empty shell has one too.", "Energies are from the valence-band top, and states are counted down to −17 eV. A shell may have gaps between its marks, so its centre is a mean and needn't be a level. Weight in a distant band can pull a mark far out, and the centre too.", "The shares of the highest filled and the lowest empty state are means over any states that are degenerate with them. Those within 0.3 eV can differ, since a flatter band nearby can outweigh that state.", "The rest of the states lies in shells that aren't named, such as most elements' outer s, or in no orbital, as between the atoms. Most metals' empty p shells aren't projected on, so their neighbours' counts and shares take in part of that weight.", "The empty d shell of Ba is projected on for the shares, and not for the counts.", "The d shell of Ba is wide enough to take in part of the neighbours' states, so its weight in the filled states can be too high.", "These states are calculated without spin–orbit coupling, which would split Ba 5p.", "The remaining notes are on the crystal's structure and ground state.", "The gap in r²SCAN+rVV10 is typically 20 to 30% too narrow, by our tests."], "structure": {"cell": {"a": 9.414, "c": 22.278}, "sites": [["Ba", "6c", 0, 0, 0.2439], ["Ba", "18h", 0.1651, 0.8349, 0.5767], ["As", "9d", 0.5, 0, 0.5], ["P", "3b", 0, 0, 0.5], ["Cl", "3a", 0, 0, 0], ["Cl", "9e", 0.5, 0, 0]], "relaxed_in": "r²SCAN+rVV10", "starting_structure": "a calculated one from the Alexandria database"}, "values": {"filled_shells": {"Ba 5p": {"electrons_per_atom": 6.0, "centre_eV": -12.87, "lower_mark_eV": -13.2, "upper_mark_eV": -12.6}, "As 4s": {"electrons_per_atom": 1.8, "centre_eV": -8.28, "lower_mark_eV": -9.7, "upper_mark_eV": -8.2}, "As 4p": {"electrons_per_atom": 5.0, "centre_eV": -0.36, "lower_mark_eV": -1.1, "upper_mark_eV": -0.1}, "P 3p": {"electrons_per_atom": 5.0, "centre_eV": -0.4, "lower_mark_eV": -0.9, "upper_mark_eV": -0.1}, "Cl 3p": {"electrons_per_atom": 5.8, "centre_eV": -4.66, "lower_mark_eV": -4.8, "upper_mark_eV": -4.5}}, "shares_within_0.3_eV_of_the_valence_band_top_percent": {"As 4p": 53, "Ba 5d": 26, "P 3p": 15, "Cl 3p": 1, "the rest": 4}, "shares_within_0.3_eV_of_the_conduction_band_bottom_percent": {"Ba 5d": 95, "As 4p": 1, "Cl 3p": 1, "the rest": 3}, "shares_of_the_highest_filled_state_percent": {"As 4p": 66, "Ba 5d": 25, "P 3p": 5, "Cl 3p": 2, "the rest": 3}, "shares_of_the_lowest_empty_state_percent": {"Ba 5d": 97, "the rest": 3}}, "ground_state": {"method": "r²SCAN+rVV10", "program": "our DFT code", "energy_above_hull_meV_per_atom": 1, "magnetic_order": "none"}, "notes_on_the_results": {"notes": ["The highest energy at which Ba 5p holds most of the states is −12.69 eV, and the next band begins 4.30 eV above that."]}, "run_times": {"this_property": ["Our DFT code, r²SCAN+rVV10 single point with density of states, 2 runs (16 atoms, 4×4×4 k-mesh, 8×8×8 k-mesh for the density of states): 47 to 62 s each on 16 vCPUs (Intel Xeon).", "Of these, the runs added for the analysis of the shells (methods run: r²SCAN+rVV10) used 13 vCPU-minutes.", "Of these, the runs added for the analysis of the band edges (methods run: r²SCAN+rVV10) used 17 vCPU-minutes.", "A calculation may also rest on runs that weren't added for it."]}}